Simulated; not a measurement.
{"formula": "Sc2CuZn2", "space_group": "C2/m", "property": "Bader charges", "method": {"name": "r²SCAN, with Bader's analysis of the density", "program": "our DFT code", "known_error": "In our tests on over 100 crystals, our DFT code's and VASP's mean charges of an element differed by 0.01 e in the median, and by about 0.3 e at most, in perchlorates, where our DFT code's match a calculation with all the electrons."}, "notes": ["Sites are numbered by element in the order of the structure's list, and are given only where an element's atoms differ by 0.05 e or more.", "A Bader charge is not an oxidation state: in a salt it's usually smaller, and in an alloy it also counts how the atoms share the space.", "Our own script averages the atoms' charges, and gives any maximum of the density on a bond between two like atoms of a non-metal or metalloid to those atoms.", "Electrons between the atoms, as in an electride, count as an atom's unless the density has a maximum there."], "structure": {"cell": {"a": 10.148, "b": 3.469, "c": 10.68, "beta": 111.29}, "sites": [["Sc", "4i", 0.0185, 0, 0.1749], ["Sc", "4i", 0.1939, 0, 0.6114], ["Cu", "4i", 0.309, 0, 0.1915], ["Zn", "4i", 0.335, 0, 0.96], ["Zn", "4i", 0.4669, 0, 0.6059]], "relaxed_in": "r²SCAN", "starting_structure": "a calculated one from the Alexandria database"}, "values": {"mean_charges_e": {"Sc": 1.51, "Cu": -1.14, "Zn": -0.94}, "charges_of_unlike_sites_e": {"Zn1": -0.53, "Zn2": -1.34}, "mean_basin_volumes_Å3": {"Sc": 12.4, "Cu": 19.6, "Zn": 21.6}}, "ground_state": {"method": "r²SCAN", "program": "our DFT code", "energy_above_hull_meV_per_atom": 76, "magnetic_order": "none"}, "run_times": {"this_property": ["Our DFT code, r²SCAN single point with Bader charges (10 atoms, 540 k-points): 14 s on 16 vCPUs (AMD EPYC)."]}}